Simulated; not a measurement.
{"formula": "K2Pd(CN)4", "space_group": "P2_1/c", "property": "Bader charges", "method": {"name": "r²SCAN, with Bader's analysis of the density", "program": "our DFT code", "known_error": "In our tests on over 100 crystals, our DFT code's and VASP's mean charges of an element differed by 0.01 e in the median, and by about 0.3 e at most, in perchlorates, where our DFT code's match a calculation with all the electrons."}, "notes": ["A Bader charge is not an oxidation state: in a salt it's usually smaller, and in an alloy it also counts how the atoms share the space.", "Our own script averages the atoms' charges, and gives any maximum of the density on a bond between two like atoms of a non-metal or metalloid to those atoms.", "The remaining notes are on the crystal's structure and ground state.", "The gap in r²SCAN is typically 20 to 30% too narrow, by our tests."], "values": {"mean_charges_e": {"K": 0.89, "Pd": 0.66, "C": 0.86, "N": -1.47}, "mean_basin_volumes_Å3": {"K": 21.5, "Pd": 21.4, "C": 12.5, "N": 24.2}}, "structure": {"cell": {"a": 4.304, "b": 7.831, "c": 13.279, "beta": 93.23}, "sites": [["K", "4e", 0.2791, 0.0468, 0.6551], ["Pd", "2a", 0, 0, 0], ["C", "4e", 0.157, 0.221, 0.9504], ["C", "4e", 0.1601, 0.6228, 0.3832], ["N", "4e", 0.2452, 0.1464, 0.425], ["N", "4e", 0.2472, 0.7004, 0.3155]], "relaxed_in": "r²SCAN", "starting_structure": "a calculated one from the Materials Project"}, "ground_state": {"method": "r²SCAN", "program": "our DFT code", "energy_above_hull_meV_per_atom": 94, "magnetic_order": "none"}, "notes_on_the_results": {"notes": ["The basins leave out 5% of the cell, where the density is under 0.001 electrons per bohr³."]}, "run_times": {"this_property": ["Our DFT code, r²SCAN single point with Bader charges (22 atoms, 84 k-points): 11 s on 16 vCPUs (AMD EPYC)."]}}